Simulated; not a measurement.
{"formula": "Sc2(SeO3)2(SeO4)", "space_group": "P2_1/c", "property": "Seebeck coefficient against doping and temperature", "of": {"carriers": "holes"}, "method": {"name": "Boltzmann equation at a constant relaxation time, on HSE06's bands without spin–orbit coupling, as our own script fitted them to its levels and r²SCAN's", "program": "The DFT code and BoltzTraP2 26.3.1", "known_error": "In our only tests with gaps over 1 eV in r²SCAN, on three oxides and TiCoSb, whose gaps reach 2.2 eV, it fell short of all 14 measured coefficients, typically by a third. Those tests were with spin–orbit coupling. Our checks add no k-points between the lines that a note describes, so a value can occasionally be off by several times what they show, above all where many bands cross near an edge, as in a supercell."}, "notes": ["Each mass is that of one parabolic band with as many holes and the same conductivity or Seebeck coefficient.", "The values without an axis are for grains of all orientations side by side. In so low a symmetry the axes are the conductivity's principal ones, which are found anew at each doping and temperature.", "While one sign of carrier conducts, the coefficient depends on how the relaxation time changes with energy, and not on its length. The second set of values has scattering in proportion to the density of states, which in doped crystals missed measurements by more, nearly always falling short, and sometimes had the wrong sign.", "The highest power factor is sought among the dopings of 10¹⁷ to 10²¹ per cm³ that give the coefficient the carriers' own sign, and leave the Fermi level within 0.5 eV of the gap.", "Doping only moves the Fermi level in the static crystal's bands, which is crude at 10²¹ per cm³. Phonon drag and polarons are left out, and whether the crystal can be so doped or so heated isn't calculated.", "The remaining notes are on the crystal's structure and ground state.", "The gap in r²SCAN is typically 20 to 30% too narrow, by our tests."], "caution": "Some of these results are doubtful; see the notes after them.", "structure": {"cell": {"a": 6.555, "b": 10.881, "c": 12.775, "beta": 104.01}, "sites": [["Sc", "4e", 0.1991, 0.1602, 0.409], ["Sc", "4e", 0.2688, 0.7093, 0.5368], ["Se", "4e", 0.1397, 0.6478, 0.7794], ["Se", "4e", 0.2869, 0.1039, 0.0454], ["Se", "4e", 0.3207, 0.5304, 0.1491], ["O", "4e", 0.0701, 0.1954, 0.0011], ["O", "4e", 0.0808, 0.2208, 0.7714], ["O", "4e", 0.0896, 0.5089, 0.815], ["O", "4e", 0.1236, 0.6305, 0.0864], ["O", "4e", 0.2294, 0.5282, 0.4784], ["O", "4e", 0.2734, 0.725, 0.8833], ["O", "4e", 0.2901, 0.6357, 0.6934], ["O", "4e", 0.3121, 0.0743, 0.5531], ["O", "4e", 0.4124, 0.1808, 0.9611], ["O", "4e", 0.4913, 0.1319, 0.3688]], "relaxed_in": "r²SCAN", "starting_structure": "a measured one from the Crystallography Open Database"}, "values": {"net_doping_per_cm3": [1e+18, 1e+19, 1e+20, 1e+21], "seebeck_coefficient_microvolt_per_K": {"300 K": [696, 498, 300, 106], "600 K": [748, 549, 350, 150], "900 K": [776, 578, 380, 179]}, "seebeck_coefficient_with_scattering_by_density_of_states_microvolt_per_K": {"300 K": [663, 465, 269, 80], "600 K": [724, 526, 328, 129], "900 K": [760, 561, 363, 164]}, "seebeck_coefficient_by_axis_microvolt_per_K": {"best conducting": {"300 K": [690, 491, 293, 90], "600 K": [732, 534, 335, 131], "900 K": [758, 560, 361, 159]}, "second": {"300 K": [710, 512, 315, 126], "600 K": [763, 565, 366, 166], "900 K": [792, 594, 395, 196]}, "third": {"300 K": [678, 480, 286, 143], "600 K": [783, 585, 388, 198], "900 K": [810, 611, 413, 213]}}, "conductivity_over_relaxation_time_1e18_per_ohm_m_s": {"300 K": [0.0056, 0.056, 0.55, 4.6], "600 K": [0.0036, 0.036, 0.35, 3.0], "900 K": [0.0025, 0.025, 0.25, 2.2]}, "conductivity_over_relaxation_time_by_axis_1e18_per_ohm_m_s": {"best conducting": {"300 K": [0.01, 0.1, 0.99, 7.9], "600 K": [0.0059, 0.059, 0.58, 4.7], "900 K": [0.0038, 0.038, 0.37, 3.2]}, "second": {"300 K": [0.0057, 0.057, 0.56, 5.1], "600 K": [0.0042, 0.041, 0.41, 3.7], "900 K": [0.0031, 0.031, 0.31, 2.8]}, "third": {"300 K": [0.001, 0.01, 0.095, 0.68], "600 K": [0.00073, 0.0073, 0.072, 0.67], "900 K": [0.0006, 0.006, 0.06, 0.56]}}, "fermi_level_below_the_valence_band_top_eV": {"300 K": [-0.15, -0.1, -0.03, 0.05], "600 K": [-0.36, -0.24, -0.12, 0.01], "900 K": [-0.59, -0.41, -0.23, -0.04]}, "conductivity_mass_in_electron_masses": {"300 K": [5.0, 5.0, 5.1, 6.2], "600 K": [7.8, 7.8, 8.0, 9.3], "900 K": [11, 11, 11, 13]}, "seebeck_mass_in_electron_masses": {"300 K": [4.8, 4.8, 4.7, 3.9], "600 K": [3.6, 3.6, 3.5, 3.1], "900 K": [3.0, 3.0, 3.0, 2.7]}, "highest_power_factor_over_relaxation_time_1e10_W_per_m_K2_s": {"300 K": 6.9, "600 K": 7.4, "900 K": 7.1}, "doping_at_that_power_factor_per_cm3": {"300 K": 4e+20, "600 K": 6e+20, "900 K": 8e+20}, "seebeck_coefficient_at_that_power_factor_microvolt_per_K": {"300 K": 183, "600 K": 194, "900 K": 200}, "gap_of_these_bands_eV": 5.66}, "ground_state": {"method": "r²SCAN", "program": "dft", "energy_above_hull_meV_per_atom": 0, "magnetic_order": "none"}, "notes_on_the_results": {"notes": ["The holes are so heavy that they may hop rather than move in bands, which the calculation assumes.", "The bands are r²SCAN's, corrected by a fit to HSE06's own levels at 34 k-points. Near the edges the fit misses a point that is left out of it by about 5 meV, on average.", "The bands have a gap of 5.66 eV, against a gap of 4.49 eV in r²SCAN.", "These bands leave out spin–orbit coupling, which in so large a cell could need more than the 108 GiB of memory that we gave a run. It would change the coefficient wherever it splits or moves a band's edge. In the DFT code's r²SCAN, the bands have a gap of 4.48 eV with it, and a gap of 4.48 eV without.", "The sums count the calculated bands' states within 1.2 eV of the band edges, with BoltzTraP2's limit on the Fermi function's argument (fd._FD_XMAX) set to 60. For the second set, our script finds the mean squared velocity at each energy in bins of 0.005 meV, on up to eight randomly shifted k-meshes.", "BoltzTraP2 interpolated the bands from 210 k-points that symmetry leaves distinct, and misses further points near the edges by about 2 meV. The crystal's lattice planes lie up to 12.4 Å apart, so each k-point near a band edge was put on a line of 12 across the zone, at right angles to those planes. As a check, the sums were repeated with lines of half as many, and with a Fourier series that is smoother from one line to the next, each time with other random shifts. That changes the given tables of Seebeck coefficients and conductivities by 4% or less, with a coefficient's size taken as at least 86 μV/K and at most 500."]}, "run_times": {"this_property": ["r²SCAN single point with band energies, 4 runs (60 atoms, 16 k-points): from 22 s (bands at 4 k-points) to 64 s (bands at 32 k-points) on 16 vCPUs (Intel Xeon), summing to 3.1 min.", "Gaussian-process model of a hybrid's correction to the bands, 3 runs: 1 to 2 s each on 4 vCPUs (Intel Xeon), summing to 4 s.", "HSE06 single point with band energies, 5 runs (60 atoms, 6 k-points, bands at 6 k-points, light settings): 50 s to 2.4 min each on 32 vCPUs (Intel Xeon), summing to 6.4 min.", "r²SCAN single point with band energies, 3 runs (60 atoms, 16 k-points): from 60 s (bands at 51 k-points) to 2.5 min (bands at 52 k-points) on 16 vCPUs (Intel Xeon), summing to 5.7 min.", "BoltzTraP2, band interpolation and Boltzmann transport, 3 runs (60 atoms, 55 bands): from 68 s (108 irreducible k-points) to 86 s (210 irreducible k-points) on 4 vCPUs (AMD EPYC), summing to 3.9 min.", "Together these used 6.1 vCPU-hours."]}}